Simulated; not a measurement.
{"formula": "SrPuNbO6", "space_group": "P-31c", "property": "refractive index and optical absorption", "method": {"name": "r²SCAN by independent particles, moved to HSE06's gap, without excitons, local fields, phonons or spin–orbit coupling", "program": "dft", "known_error": "We have no test on magnets, and in our tests on 54 other crystals with direct gaps over 1.2 eV, it missed the refractive index measured below the gap by 3% on average."}, "notes": ["Spin–orbit coupling, which is left out, splits a partly filled f shell, and may change the gap and this spectrum markedly.", "The onsets share the error of HSE06's gap. We have no test on such magnets, and in our tests on four magnetic dioxides of actinides HSE06 missed the measured gap by 0.3 eV on average.", "The remaining notes are on the crystal's structure and ground state.", "A partly filled 5f shell has several states in r²SCAN, and a calculation can end in one that is up to 0.1 eV per atom above the lowest, with another gap and another ranking of the magnetic orders.", "r²SCAN puts the filled 5f levels of plutonium too high and the empty ones too low, so the real gap may be much wider than r²SCAN's, as it was by 1.5 to 2 eV in our tests of three dioxides.", "r²SCAN can choose the wrong magnetic order, or give one to a crystal that really has none."], "caution": "Some of these results are doubtful; see the notes after them.", "values": {"refractive_index_at_long_wavelengths": 2.03, "electronic_permittivity": 4.11, "refractive_index_at_589_nm": 2.08, "refractive_index_at_589_nm_by_polarisation": {"across c": 2.16, "along c": 1.91}, "birefringence_at_long_wavelengths": 0.229, "birefringence_at_589_nm": 0.26, "abbe_number": 25, "onset_of_direct_absorption_at_1_per_μm_eV": 3.36, "onset_above_band_gap_eV": 0.15, "onset_of_direct_absorption_at_10_per_μm_eV": 4.67, "direct_absorption_at_589_nm_per_μm": 0, "efficiency_of_an_ideal_solar_cell_0.5_μm_thick_by_direct_absorption_percent": 1.2}, "structure": {"cell": {"a": 5.575, "c": 10.302}, "sites": [["Sr", "2b", 0, 0, 0], ["Pu", "2c", "1/3", "2/3", 0.25], ["Nb", "2d", "2/3", "1/3", 0.25], ["O", "12i", 0.018, 0.3839, 0.6446]], "relaxed_in": "r²SCAN", "starting_structure": "a calculated one from the Alexandria database"}, "ground_state": {"method": "r²SCAN", "program": "dft", "energy_above_hull_meV_per_atom": 83, "magnetic_order": "antiferromagnetic", "kind_of_order_is_decided_in_this_method": false}, "notes_on_the_results": {"notes": ["Every transition is moved up by 1.78 eV, which makes the least direct gap 3.20 eV, as in HSE06. That is also its band gap.", "The transition across r²SCAN's least direct gap is forbidden or nearly so: its Kane energy 2|p|²/m is under 0.01 eV. The first transition at that point whose mean Kane energy is 1 eV or more lies 2.36 eV higher.", "Some polarisation reaches 1 per μm at 3.31 eV, and each has done so by 3.69 eV. But they don't all reach it at once until 4.33 eV. By axis, it is first reached at 3.60 eV across c and 3.31 eV along c.", "Up to 10 eV, the mean ε₂, smoothed by 0.1 eV, has peaks of 0.55 at 3.8 eV, 4.6 at 5.8 eV, 5.3 at 7.1 eV and 3.6 at 8.3 eV.", "The shift exceeds the gap that it corrects, so the strength of the absorption near the edge is uncertain. Where that absorption is strong, the index is uncertain too, even at long wavelengths. In a magnet one shift for all transitions is crude, and those within an ion's own shell, which colour many such crystals, are missing. With Pu, spin–orbit coupling could lower the edge by anything from almost nothing to about 1.2 eV, and no value from this spectrum is corrected for that. If p, d or f levels of Pu form a band edge, spin–orbit coupling mixes them, which can brighten a weak or forbidden transition, though not one that parity forbids, and can shrink the spread between polarisations. r²SCAN misplaces the f levels of Pu, so the transitions from or to them are unreliable.", "The order of its spins splits polarisations that the given structure makes alike, so the spread of the onsets is unsure, and the birefringence may owe something to that order.", "The remaining notes are on the crystal's structure and ground state.", "The ground state's moments on plutonium are the spins alone, without the orbital moments that spin–orbit coupling brings. The real moments on plutonium, and their order, may be quite different, or they may vanish.", "The magnetic order is undecided, since the states that were compared may fill their orbitals differently."]}, "run_times": {"this_property": ["HSE06 single point with band energies, with its SCF unconverged, 2 runs (36 atoms, 16 k-points, bands at 6 k-points, spin-polarised): 2.6 to 3.3 min each on 32 vCPUs.", "PBEsol+U single point, 2 runs (36 atoms, 6 k-points, spin-polarised): 17 s to 3.0 min each on 4 vCPUs (AMD EPYC).", "PBEsol+U search for the lowest filling of the orbitals (36 atoms, 6 k-points, spin-polarised, light settings): 4.8 min on 4 vCPUs (AMD EPYC).", "HSE06 single point with band energies (36 atoms, 16 k-points, bands at 6 k-points, spin-polarised): 8.2 min on 32 vCPUs (AMD EPYC).", "r²SCAN single point with independent-particle optics, 2 runs (36 atoms, 84 k-points, spin-polarised): 8.5 min (1 k-point for the optics, 135 empty bands) and 46 min (203 empty bands, k·p interpolation between the k-points) on 32 vCPUs.", "Together these used 37 vCPU-hours."]}}